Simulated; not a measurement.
{"formula": "MgHfMoO6", "space_group": "P4_2nm", "property": "relaxed structure and formation energy", "method": {"name": "r²SCAN", "program": "dft", "known_error": "On oxides and halides in our tests, it missed measured formation enthalpies by 0.07 eV per atom and volumes by 1% on average. Its competing phases and elements may have used any of our builds. Put on one zero, their energies agreed within 0.13 meV per atom in nine of ten, but about one magnetic run in fifty ended in another state."}, "notes": ["A learned potential took the relaxation's first steps, and DFT finished it. No distortion of lower symmetry was looked for, except any that an order of spins or orbitals brings, so the crystal may be unstable against one.", "The values with spin–orbit coupling rest on a further run, with no atom moved. All the others leave it out.", "The hull is built from a list of measured and predicted phases of these elements, in the same method. Most of those were relaxed by a learned potential and then loosely by DFT, which in a few left the potential's cell as it was.", "In our tests the cohesive energies of 22 transition metals missed by 0.4 eV per atom on average, and a compound carries its elements' errors in proportion.", "A label such as O1 counts that element's sites, in the structure's order.", "The formation energy is relative to hcp Mg, hcp Hf, bcc Mo and O₂ molecules.", "Our list of phases has no other structure of this formula, so none was compared.", "The gap in r²SCAN is typically 20 to 30% too narrow, by our tests."], "structure": {"cell": {"a": 4.736, "c": 9.207}, "sites": [["Mg", "2a", 0, 0, 0], ["Hf", "2a", 0, 0, 0.3319], ["Mo", "2a", 0, 0, 0.6672], ["O", "4c", 0.1904, 0.1904, 0.5139], ["O", "4c", 0.1921, 0.1921, 0.8217], ["O", "4c", 0.2119, 0.2119, 0.1702]], "relaxed_in": "r²SCAN", "before_relaxation": {"source": "a calculated one from the Alexandria database", "space_group": "P4_2nm", "cell": {"a": 4.791, "c": 9.305}, "sites": [["Mg", "2a", 0, 0, 0], ["Hf", "2a", 0, 0, 0.3317], ["Mo", "2a", 0, 0, 0.6673], ["O", "4c", 0.1899, 0.1899, 0.5114], ["O", "4c", 0.1935, 0.1935, 0.8218], ["O", "4c", 0.2104, 0.2104, 0.1709]]}}, "values": {"formation_energy_eV_per_atom": -2.83, "energy_above_hull_meV_per_atom": 98, "cohesive_energy_eV_per_atom": 6.25, "band_gap_eV": 2.15, "gap_is_direct": true, "least_direct_gap_eV": 2.15, "density_g_per_cm3": 6.35, "volume_Å3_per_atom": 11.47, "magnetic_order": "none", "formation_energy_with_spin_orbit_eV_per_atom": -2.829, "band_gap_with_spin_orbit_eV": 2.15, "least_direct_gap_with_spin_orbit_eV": 2.15, "dimensions_of_bonding": 3, "is_polar": true, "nearest_neighbours_Å": {"Mo–O": 1.9, "Hf–O": 2.06, "Mg–O": 2.08}, "neighbours": {"Mg": "6 O (2 at 2.08, 2 at 2.09 and 2 at 2.11 Å) [MgO₆ octahedron, angles 76 to 100°]", "Hf": "6 O (4 at 2.06 and 2 at 2.11 Å) [HfO₆ octahedron, angles 75 to 99°]", "Mo": "6 O (2 at 1.90, 2 at 1.92 and 2 at 1.93 Å) [MoO₆ octahedron, angles 84 to 96°]", "O1": "1 Mo at 1.90 Å, 1 Mg at 2.08 Å and 1 Hf at 2.11 Å", "O2": "1 Mo at 1.92 Å, 1 Hf at 2.06 Å and 1 Mg at 2.09 Å", "O3": "1 Mo at 1.93 Å, 1 Hf at 2.06 Å and 1 Mg at 2.11 Å"}, "shortest_distances_of_other_pairs_Å": {"Mg–Hf": 3.06, "Mg–Mo": 3.06, "Hf–Mo": 3.09}, "lowest_mixture_of_other_formulas": [{"formula": "MgMoO4", "space_group": "C2/m", "share_of_atoms": 0.667, "formation_energy_eV_per_atom": -2.492, "structure_is_from": "the Materials Project"}, {"formula": "HfO2", "space_group": "P2_1/c", "share_of_atoms": 0.333, "formation_energy_eV_per_atom": -3.802, "structure_is_from": "the Materials Project"}], "energy_above_that_mixture_meV_per_atom": 98}, "notes_on_the_results": {"notes": ["Through its 6 O, Mg shares edges with 1 Hf and 1 Mo, and corners with 4 Hf and 4 Mo. Through its 6 O, Hf shares edges with 1 Mg and 1 Mo, and corners with 4 Mg and 4 Mo. Through its 6 O, Mo shares edges with 1 Mg and 1 Hf, and corners with 4 Mg and 4 Hf.", "No moments survive from a start with parallel spins.", "The band gap is direct, at Γ."]}, "run_times": {"relaxation_and_ground_state": ["The learned potential PET-MAD, first guess at the structure, which DFT may not use (18 atoms): 15 s on 4 vCPUs (AMD EPYC).", "r²SCAN single point, 3 runs (18 atoms): from 12 s (36 k-points) to 21 s (75 k-points, spin-polarised) on 4 vCPUs (AMD EPYC), summing to 53 s.", "r²SCAN relaxation (18 atoms, 75 k-points, 6 steps): 25 s on 4 vCPUs (AMD EPYC).", "r²SCAN single point with band energies (18 atoms, 75 k-points, bands at 58 k-points): 11 s on 16 vCPUs (AMD EPYC).", "r²SCAN single point with band energies (18 atoms, 75 k-points, bands at 3 k-points): 16 s on 4 vCPUs (AMD EPYC).", "r²SCAN+SOC single point with band energies (18 atoms, 36 k-points, bands at 11 k-points): 18 s on 16 vCPUs (AMD EPYC).", "Together these used 15 vCPU-minutes."]}}